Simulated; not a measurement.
{"formula": "ZnGa2O4", "space_group": "Fd-3m", "property": "orbital make-up of the electronic states", "method": {"name": "r²SCAN, with Löwdin's projections of the states", "program": "our DFT code", "known_error": "In our tests on 61 crystals, our DFT code and VASP agreed within 0.05 eV on a centre and 1 point on a share nine times in ten, but another choice of orbitals often changes a share by 10 to 60% of itself, and typically moves a centre by 0.1 eV, or by 0.3 for an early metal's d and 0.7 for a metal's p."}, "notes": ["Our DFT code projects the states on free atoms' orbitals, made orthogonal by Löwdin's method, and our own script averages over energy, so counts and shares are approximate.", "A shell's centre is the mean energy of the middle 80% of its filled states, over all its element's atoms, and its marks are the means around their 10% and 90% points. Its count includes its share of the bonds, so a formally empty shell has one too.", "What a shell has below the lowest energy that is counted, as in the 2s bands of N, O and F, is left out, so its count can be short.", "In our tests against measurement (in arXiv:1505.05245 and arXiv:2007.11150), r²SCAN put the d states of Zn and Cd 1.6 to 3.2 eV too high.", "Energies are from the valence-band top, and states are counted down to −12 eV, or −17 for Zn 3d and Ga 4s. A shell may have gaps between its marks, so its centre is a mean and needn't be a level. Weight in a distant band can pull a mark far out, and the centre too.", "The shares of the highest filled and the lowest empty state are means over any states that are degenerate with them. Those within 0.3 eV can differ, since a flatter band nearby can outweigh that state.", "The remaining notes are on the crystal's structure and ground state.", "The gap in r²SCAN is typically 20 to 30% too narrow, by our tests."], "caution": "Some of these results are doubtful; see the notes after them.", "structure": {"origin_choice": 2, "cell": {"a": 8.328}, "sites": [["Zn", "8a", 0.125, 0.125, 0.125], ["Ga", "16d", 0.5, 0.5, 0.5], ["O", "32e", 0.2616, 0.2616, 0.2616]], "relaxed_in": "r²SCAN", "starting_structure": "a calculated one from the Materials Project"}, "values": {"filled_shells": {"Zn 3d": {"electrons_per_atom": 9.9, "centre_eV": -3.8, "lower_mark_eV": -5.1, "upper_mark_eV": -1.6}, "Ga 4s": {"electrons_per_atom": 0.5, "centre_eV": -5.34, "lower_mark_eV": -6.0, "upper_mark_eV": -2.9}, "Ga 4p": {"electrons_per_atom": 0.7, "centre_eV": -3.33, "lower_mark_eV": -5.3, "upper_mark_eV": -1.3}, "O 2p": {"electrons_per_atom": 5.0, "centre_eV": -2.38, "lower_mark_eV": -5.5, "upper_mark_eV": -0.3}}, "shares_within_0.3_eV_of_the_valence_band_top_percent": {"O 2p": 86, "Zn 3d": 10, "the rest": 3}, "shares_within_0.3_eV_of_the_conduction_band_bottom_percent": {"Ga 4s": 30, "O 2p": 4, "Ga 4p": 2, "the rest": 64}, "shares_of_the_highest_filled_state_percent": {"O 2p": 87, "Zn 3d": 10, "the rest": 2}, "shares_of_the_lowest_empty_state_percent": {"Ga 4s": 32, "the rest": 68}}, "ground_state": {"method": "r²SCAN", "program": "our DFT code", "energy_above_hull_meV_per_atom": 0, "magnetic_order": "none"}, "notes_on_the_results": {"notes": ["The rest of the states lies in shells that aren't named, such as most elements' outer s, or in no orbital, as between the atoms. At the conduction-band bottom it is so large that the named shells are a poor description. Most metals' empty p shells aren't projected on, so their neighbours' counts and shares take in part of that weight.", "The remaining notes are on the crystal's structure and ground state.", "Learned potentials relaxed some other structures of this formula and put them higher, and DFT didn't calculate them, so one may still be lower."]}, "run_times": {"this_property": ["Our DFT code, r²SCAN single point with density of states (14 atoms, 5×5×5 k-mesh, 12×12×12 k-mesh for the density of states): 6 s on 16 vCPUs (Intel Xeon)."]}}